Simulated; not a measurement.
{"formula": "CsTlCo2Br6", "space_group": "C2/c", "property": "relaxed structure and formation energy", "method": {"name": "r²SCAN+U+rVV10 (U = 2.3 eV on Co)", "program": "our DFT code", "known_error": "On oxides and halides with a U in our tests, it missed measured formation enthalpies by 0.03 eV per atom and volumes by 2% on average. Its competing phases and elements may have used any of our builds. Put on one zero, their energies agreed within 0.13 meV per atom in nine of ten, but about one magnetic run in fifty ended in another state."}, "notes": ["A learned potential took the relaxation's first steps, and DFT finished it. No distortion of lower symmetry was looked for, except any that an order of spins or orbitals brings, so the crystal may be unstable against one.", "The values with spin–orbit coupling rest on a further run, with no atom moved and the spins started along c. All the others leave it out. In our tests on six compounds, our DFT code and VASP differed by 0.01 eV per atom on average in the coupling's effect on the formation energy.", "The hull is built from a list of measured and predicted phases of these elements, in the same method. Most of those were relaxed by a learned potential and then loosely by DFT, which in a few left the potential's cell as it was.", "The energies of the metals with a U, and of O₂, F₂ and Cl₂, each have a shift that is fitted to measured formation enthalpies.", "A label such as Br1 counts that element's sites, in the structure's order.", "The formation energy is relative to bcc Cs, hcp Tl, Co's fitted energy and solid Br₂.", "Our list of phases has no other structure of this formula, so none was compared.", "In our tests on five chlorides and bromides, the gap in r²SCAN with a U was up to 1.5 eV too narrow.", "r²SCAN+U+rVV10 can choose the wrong magnetic order, or give one to a crystal that really has none."], "caution": "Some of these results are doubtful; see the notes after them.", "structure": {"cell": {"a": 14.599, "b": 12.797, "c": 7.573, "beta": 108.1}, "sites": [["Cs", "4e", 0, 0.2066, 0.25], ["Tl", "4e", 0, 0.6445, 0.25], ["Co", "8f", 0.2164, 0.0779, 0.7496], ["Br", "8f", 0.1139, 0.4469, 0.1582], ["Br", "8f", 0.131, 0.0315, -0.023], ["Br", "8f", 0.1919, 0.2594, 0.6894]], "relaxed_in": "r²SCAN+U+rVV10 (U = 2.3 eV on Co)", "before_relaxation": {"source": "a calculated one from the Alexandria database", "space_group": "C2/c", "cell": {"a": 14.576, "b": 14.243, "c": 7.581, "beta": 102.89}, "sites": [["Cs", "4e", 0, 0.1868, 0.25], ["Tl", "4e", 0, 0.609, 0.25], ["Co", "8f", 0.214, 0.0782, 0.7575], ["Br", "8f", 0.1189, 0.4208, 0.1757], ["Br", "8f", 0.1474, 0.0313, 0.0159], ["Br", "8f", 0.158, 0.2321, 0.6852]]}}, "values": {"formation_energy_eV_per_atom": -0.974, "energy_above_hull_meV_per_atom": 60, "band_gap_eV": 2.36, "gap_is_direct": false, "least_direct_gap_eV": 2.38, "density_g_per_cm3": 4.62, "volume_Å3_per_atom": 33.62, "magnetic_order": "antiferromagnetic", "kind_of_order_is_decided_in_this_method": true, "net_moment_μB_per_formula_unit": 0.0, "formation_energy_with_spin_orbit_eV_per_atom": -0.955, "band_gap_with_spin_orbit_eV": 2.31, "dimensions_of_bonding": 3, "is_polar": false, "nearest_neighbours_Å": {"Co–Br": 2.37, "Tl–Br": 3.22, "Cs–Br": 3.66}, "neighbours": {"Cs": "10 Br (8 at 3.66 to 3.93 and 2 at 4.40 Å) and 2 Tl at 4.24 Å", "Tl": "6 Br (4 at 3.22 and 2 at 3.24 Å)", "Co": "4 Br at 2.37 to 2.49 Å [CoBr₄ tetrahedron, angles 102 to 118°]", "Br1": "1 Co at 2.38 Å, 2 Tl at 3.22 and 3.24 Å and 1 Cs at 3.66 Å", "Br2": "2 Co at 2.48 and 2.49 Å (119° apart) and 2 Cs at 3.72 and 3.93 Å", "Br3": "1 Co at 2.37 Å, 1 Tl at 3.22 Å (Co–Br–Tl 116°) and 2 Cs at 3.69 and 4.40 Å"}, "lowest_mixture_of_other_formulas": [{"formula": "CsCoBr3", "space_group": "P6_3/mmc", "share_of_atoms": 0.5, "formation_energy_eV_per_atom": -1.277, "structure_is_by_analogy": true}, {"formula": "Tl3CoBr5", "space_group": "I4/mcm", "share_of_atoms": 0.3, "formation_energy_eV_per_atom": -0.864, "structure_is_by_analogy": true}, {"formula": "CoBr2", "space_group": "P-3m1", "share_of_atoms": 0.2, "formation_energy_eV_per_atom": -0.679, "structure_is_from": "the Materials Project"}], "energy_above_that_mixture_meV_per_atom": 60}, "notes_on_the_results": {"notes": ["The crystal's relaxation moved far from the starting structure.", "Through its 6 Br, Tl shares edges with 2 Tl, and corners with 6 Co. Through its 4 Br, Co shares corners with 3 Tl and 2 Co (Co–Br–Co 119°). That count leaves out Cs.", "Occupations of the d shells' natural orbitals, out of 1 for each spin, with U = 2.3 eV on Co: Co, majority 1.00 × 5 and minority 0.99 × 2, 0.15, 0.10 × 2.", "The electrons with a U may settle in several states, and this is the lowest that a search found in this cell.", "The band gap is indirect, from Γ to the zone-boundary point k = (0.5, 0.5, 0). The least direct gap lies at Γ. Here k is in the reciprocal axes of the conventional cell."]}, "run_times": {"relaxation_and_ground_state": ["The learned potential PET-OMat, first guess at the structure, which DFT may not use (20 atoms): 5 s on 4 vCPUs (AMD EPYC).", "Our DFT code, r²SCAN+U+rVV10 single point, 24 runs (spin-polarised): from 6 s (20 atoms, 12 k-points) to 53 s (20 atoms, 60 k-points) on 16 vCPUs, summing to 9.2 min.", "Our DFT code, r²SCAN+U+rVV10 single point (20 atoms, 18 k-points, light settings): 57 s on 4 vCPUs (Intel Xeon).", "Our DFT code, r²SCAN+U+rVV10 search for the lowest filling of the orbitals, 2 runs (20 atoms, 4 k-points, spin-polarised, light settings): 1.8 to 5.0 min each on 4 vCPUs (Intel Xeon).", "Our DFT code, r²SCAN+U+rVV10 relaxation, 2 runs (20 atoms, spin-polarised): 20 s (18 k-points, 2 steps) and 52 s (12 k-points, 9 steps) on 16 vCPUs (Intel Xeon).", "Our DFT code, r²SCAN+U+rVV10 single point with band energies, 3 runs (20 atoms, spin-polarised): from 27 s (12 k-points, bands at 12 k-points) to 96 s (60 k-points, bands at 27 k-points) on 16 vCPUs, summing to 2.8 min.", "Our DFT code, r²SCAN+U+rVV10+SOC single point with band energies (20 atoms, 12 k-points, bands at 12 k-points): 75 s on 16 vCPUs (Intel Xeon).", "Together these used 4.4 vCPU-hours."]}}